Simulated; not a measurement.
{"material": "amorphous SiO₂/largely crystalline HfO₂ with an oxide layer of Sr, at 10.9×10¹⁴ cations/cm²", "family": "thinner and thicker dipole layers between amorphous silica and largely crystalline hafnia", "design": {"dopant": "Sr", "codopant": null, "share": 50, "cations": 12}, "added_cations_1e14_per_cm2": {"Sr": 10.88}, "method": "Learned potentials made this structure. NEP89 quenched the two films, and PET-MAD relaxed them, and then, with every mass set to 25 u, melted the middle of the stack at 5000 K, held it at 3200 K for 4.5 ps, cooled it to 1400 K in 9 ps and then to 100 K, and relaxed it. r²SCAN at 500 eV (PAW, Γ point, dipole correction) then relaxed it for up to 12 steps, towards 0.12 eV/Å. Atoms tagged 0 stayed where the potentials put them, and those tagged 2 moved as one body. The undoped stacks' and crystalline oxides' values were calculated beforehand in the DFT code, with the same PAW files. A threshold shift is the vacuum step of a blank, which is the same stack with a layer of HfO₂, less this stack's. The blank's layer has as many cations as this one. What HSE06 adds to the blank is taken from a blank with eight. No cell was tested for whether bonds still join the silica to the hafnia.", "check_against_measurements": "At this dose the method failed its check. With La, Al and Y, mean shifts from the blank were 0.37 V off, where predicting no shift gives 0.29, though the three came out in the measured order. From the stack with no layer, which wasn't the check's zero, they were 0.20 V off. The measured values were interpolated or scaled from other doses, and the other elements and quantities are unchecked at this one. Measured with Sr alone, in other stacks: the most negative of five caps of unknown dose (Kirsch et al., Applied Physics Letters, 2008), whose shifts were 0.25 to 0.6 V in size (Sivasubramani et al., VLSI Symposium 2007).", "limits": "There is no silicon channel, gate metal or fixed charge, and the layer was put at the interface by hand. The potentials have no explicit long-range electrostatics. PET-MAD's energies favour large dipoles more than r²SCAN's do, so it probably exaggerates differences between layers. The slab's free faces can set its gap. The melt's height is fixed by an assumed volume for each oxide, which the added thickness mostly repeats.", "note": "This is one small glass. Its step scatters from glass to glass by 0.6 to 1.2 V, depending on the layer, so only the mean of many is a prediction. A state's shares are as the DFT code divides it among the atoms, and another division would give other shares.", "zero_of_the_shifts": "The blank only adds HfO₂ to HfO₂, which should shift nothing, yet its vacuum step lies 0.41 ± 0.05 V from that of the stack with no layer, for an unknown cause. So the zero of these shifts is unsure by about that much, and those from the blank were mostly more negative than the measured ones.", "threshold_shift_of_all_cells_V": {"mean": -1.608, "standard_error": 0.092, "cells": 128, "mean_from_the_stack_with_no_layer": -1.198}, "r2SCAN": {"vacuum_step_hafnia_less_silica_eV": 0.573, "slab_gap_eV": 3.453, "highest_filled_state_shares": {"O": 0.95, "Si": 0.0, "Hf": 0.04, "Sr": 0.0}, "lowest_empty_state_shares": {"O": 0.54, "Si": 0.07, "Hf": 0.01, "Sr": 0.38}, "threshold_shift_V": -2.45, "largest_force_left_eV_per_angstrom": 4.067, "dopants": {"Sr": {"effective_coordination_number": 5.5, "oxygen_bond_angstrom": 2.524, "share_of_its_oxygens_on_Si": 0.57, "share_of_its_oxygens_on_Hf": 0.48}}, "Si_O_Si_bridges": 40, "oxygens_on_one_Si": 16, "O_O_bonds": 0}, "structure_from_the_learned_potentials": {"cell_angstrom": [10.5, 10.5, 30.0], "elements": "O O O O O O Si O O O O Si O Si O O O O O O Si Si O O O Si O O Si Si O O Si O O O Si Si O O O Si O Si O Si O O O O O Si Si Si O O Si Si O Si O Si O Si O O O Si O O O Si O O O Hf O O O Hf Hf Hf O O O Hf Hf O O O O O O O O O O O Hf O O Hf O Hf O Hf O O Hf Hf O O Hf O O Hf Hf Hf O O O O O Hf Hf Hf O O O O O O Hf O O O Hf Hf O O Hf Hf O O O Sr O Sr Sr Sr Sr O O Sr O Sr O Sr O O O O Sr O O Sr Sr Sr", "tags": "100011010110110101000100011010111101001101001011100110001101101100100010121122221211212212122221111112212112212121122112222121111212211211122212111111111111111111111111", "positions_angstrom": [[8.089, 7.007, 14.603], [0.661, 9.747, 8.024], [6.392, 0.08, 5.759], [7.056, 6.276, 7.649], [9.852, 0.046, 11.722], [6.542, 4.466, 9.485], [3.548, 4.322, 8.271], [9.818, 3.034, 11.857], [1.014, 5.761, 5.401], [1.42, 9.542, 10.49], [5.468, 2.082, 13.515], [2.032, 4.522, 5.7], [9.78, 7.796, 11.7], [6.441, 9.664, 9.837], [0.21, 8.219, 5.906], [8.906, 2.27, 9.422], [8.786, 9.761, 6.749], [3.516, 5.585, 9.251], [6.623, 9.384, 8.173], [3.448, 2.837, 8.918], [7.683, 5.137, 8.58], [4.928, 7.541, 11.666], [4.848, 4.446, 7.301], [6.923, 8.059, 5.824], [3.56, 4.6, 5.048], [10.46, 5.665, 9.242], [4.436, 3.935, 11.205], [0.083, 6.417, 7.812], [1.945, 9.507, 8.969], [8.781, 2.547, 7.773], [4.964, 7.836, 13.211], [1.11, 6.385, 10.174], [8.962, 9.148, 11.76], [5.338, 8.634, 10.505], [0.452, 0.403, 5.646], [0.315, 4.092, 9.515], [10.4, 6.648, 6.202], [6.131, 1.59, 6.326], [2.63, 8.051, 8.771], [4.345, 0.04, 14.672], [1.228, 3.154, 5.251], [10.049, 3.437, 13.543], [7.602, 1.926, 6.886], [0.953, 1.858, 6.212], [7.884, 9.282, 10.555], [5.069, 4.354, 5.695], [8.858, 5.763, 9.634], [1.949, 0.598, 12.486], [6.947, 4.038, 12.013], [2.431, 1.623, 6.821], [10.278, 2.245, 7.266], [0.91, 0.345, 11.336], [10.239, 2.783, 10.288], [3.51, 1.493, 8.014], [5.62, 2.829, 5.374], [5.017, 1.381, 7.48], [4.756, 1.564, 14.913], [5.833, 4.609, 10.996], [8.871, 6.285, 5.716], [2.666, 6.811, 9.819], [0.875, 1.628, 10.293], [7.275, 6.494, 6.057], [5.885, 6.245, 11.306], [8.829, 8.482, 14.664], [2.263, 4.556, 7.312], [8.531, 4.134, 7.641], [3.314, 7.194, 11.26], [10.399, 9.663, 6.578], [6.222, 5.468, 5.302], [3.064, 0.186, 8.823], [8.185, 9.428, 15.798], [7.186, 9.444, 6.638], [5.906, 1.928, 16.074], [4.054, 10.251, 24.94], [2.183, 9.231, 19.095], [9.341, 8.289, 20.84], [9.291, 2.604, 22.938], [7.551, 7.811, 24.894], [7.557, 10.254, 24.942], [5.802, 3.852, 24.522], [7.296, 0.112, 19.543], [7.553, 1.193, 23.417], [0.011, 2.081, 18.488], [7.536, 1.522, 21.114], [4.052, 2.558, 24.889], [0.754, 0.187, 19.103], [4.057, 6.438, 23.416], [9.304, 0.074, 23.128], [4.378, 4.068, 18.007], [4.051, 5.001, 24.948], [9.243, 10.15, 19.33], [2.297, 2.598, 22.937], [0.557, 4.998, 24.952], [9.299, 7.852, 22.937], [5.806, 0.075, 23.125], [6.521, 3.817, 19.697], [3.886, 9.223, 17.118], [7.232, 4.428, 16.864], [2.43, 2.502, 20.789], [7.567, 6.762, 21.244], [9.512, 4.366, 19.914], [5.806, 9.103, 24.514], [5.8, 2.601, 22.934], [3.968, 5.329, 19.603], [7.552, 5.003, 24.952], [5.647, 2.526, 20.888], [7.918, 1.86, 18.451], [0.547, 2.556, 24.893], [9.301, 3.853, 24.527], [5.818, 7.91, 20.76], [5.805, 5.322, 23.132], [4.021, 1.332, 21.364], [7.554, 6.441, 23.422], [4.018, 6.636, 21.337], [0.747, 10.365, 17.114], [2.308, 9.1, 24.515], [0.558, 6.435, 23.42], [9.307, 2.462, 20.022], [2.408, 6.666, 19.239], [2.313, 7.847, 22.93], [7.546, 2.56, 24.895], [4.061, 7.809, 24.888], [9.305, 5.326, 23.14], [2.299, 8.057, 20.817], [4.053, 1.189, 23.415], [0.529, 5.632, 19.401], [0.621, 6.678, 21.274], [7.496, 9.259, 21.042], [0.518, 1.645, 21.029], [0.562, 7.806, 24.886], [5.473, 6.59, 19.249], [2.305, 5.32, 23.13], [9.305, 9.104, 24.52], [2.612, 1.3, 19.112], [9.664, 7.218, 19.153], [0.555, 10.247, 24.945], [6.172, 3.035, 17.791], [4.068, 10.101, 18.843], [4.096, 3.841, 20.971], [2.302, 0.072, 23.126], [0.553, 1.188, 23.419], [2.303, 3.852, 24.522], [0.597, 9.292, 20.95], [5.806, 7.85, 22.93], [6.013, 9.216, 18.947], [4.017, 1.653, 11.494], [8.53, 3.632, 14.111], [7.669, 5.769, 19.002], [1.206, 7.084, 12.822], [7.508, 1.686, 12.074], [1.633, 8.046, 17.12], [5.478, 1.302, 19.155], [0.227, 2.325, 14.49], [5.685, 8.796, 15.42], [1.944, 4.118, 19.677], [2.119, 3.221, 17.295], [3.421, 2.399, 15.339], [9.183, 1.054, 16.467], [10.463, 8.24, 14.714], [8.273, 9.271, 13.24], [0.159, 4.958, 13.511], [6.043, 0.639, 10.331], [1.912, 0.496, 14.882], [0.661, 5.443, 17.407], [4.102, 9.111, 20.68], [9.361, 5.349, 15.834], [8.359, 5.94, 12.325], [6.228, 4.14, 14.482]]}, "structure_after_r2SCAN": {"cell_angstrom": [10.5, 10.5, 30.0], "elements": "O O O O O O Si O O O O Si O Si O O O O O O Si Si O O O Si O O Si Si O O Si O O O Si Si O O O Si O Si O Si O O O O O Si Si Si O O Si Si O Si O Si O Si O O O Si O O O Si O O O Hf O O O Hf Hf Hf O O O Hf Hf O O O O O O O O O O O Hf O O Hf O Hf O Hf O O Hf Hf O O Hf O O Hf Hf Hf O O O O O Hf Hf Hf O O O O O O Hf O O O Hf Hf O O Hf Hf O O O Sr O Sr Sr Sr Sr O O Sr O Sr O Sr O O O O Sr O O Sr Sr Sr", "tags": "100011010110110101000100011010111101001101001011100110001101101100100010121122221211212212122221111112212112212121122112222121111212211211122212111111111111111111111111", "positions_angstrom": [[7.603, 7.007, 14.416], [0.661, 9.747, 8.024], [6.392, 0.08, 5.759], [7.056, 6.276, 7.649], [9.879, 0.185, 11.698], [6.537, 4.395, 9.407], [3.548, 4.322, 8.271], [9.996, 3.059, 11.738], [1.014, 5.761, 5.401], [1.457, 9.592, 10.491], [5.86, 2.443, 13.412], [2.032, 4.522, 5.7], [9.984, 7.982, 11.472], [6.53, 9.76, 9.827], [0.21, 8.219, 5.906], [8.932, 2.286, 9.407], [8.786, 9.761, 6.749], [3.514, 5.586, 9.248], [6.623, 9.384, 8.173], [3.448, 2.837, 8.918], [7.683, 5.137, 8.58], [4.898, 7.598, 11.644], [4.848, 4.446, 7.301], [6.923, 8.059, 5.824], [3.56, 4.6, 5.048], [10.464, 5.673, 9.23], [4.559, 3.944, 11.282], [0.083, 6.417, 7.812], [1.946, 9.514, 8.966], [8.781, 2.547, 7.773], [4.835, 7.481, 13.276], [1.121, 6.361, 10.16], [9.056, 9.253, 11.593], [5.374, 8.92, 10.738], [0.452, 0.403, 5.646], [0.344, 4.104, 9.388], [10.4, 6.648, 6.202], [6.131, 1.59, 6.326], [2.6, 8.048, 8.714], [4.331, 0.413, 13.867], [1.228, 3.154, 5.251], [10.168, 3.564, 13.366], [7.602, 1.926, 6.886], [0.953, 1.858, 6.212], [8.008, 9.307, 10.363], [5.069, 4.354, 5.695], [8.857, 5.769, 9.61], [1.95, 0.743, 12.432], [7.095, 4.376, 11.928], [2.431, 1.623, 6.821], [10.278, 2.245, 7.266], [0.95, 0.434, 11.274], [10.32, 2.794, 10.178], [3.51, 1.493, 8.014], [5.62, 2.829, 5.374], [5.017, 1.381, 7.48], [5.044, 1.711, 14.59], [5.885, 4.688, 10.907], [8.871, 6.285, 5.716], [2.649, 6.827, 9.781], [0.922, 1.623, 10.131], [7.275, 6.494, 6.057], [5.808, 6.36, 10.99], [8.465, 8.422, 14.466], [2.263, 4.556, 7.312], [8.531, 4.134, 7.641], [3.301, 7.301, 11.177], [10.399, 9.663, 6.578], [6.222, 5.468, 5.302], [3.064, 0.186, 8.823], [7.854, 9.468, 15.506], [7.186, 9.444, 6.638], [6.022, 1.253, 15.953], [3.5, 10.599, 24.238], [1.648, 9.559, 18.449], [8.749, 8.613, 20.118], [8.736, 2.953, 22.237], [6.996, 8.159, 24.193], [7.002, 10.602, 24.241], [5.247, 4.2, 23.821], [6.73, 0.444, 18.833], [6.998, 1.542, 22.716], [-0.542, 2.426, 17.926], [6.963, 1.845, 20.473], [3.497, 2.906, 24.188], [0.176, 0.523, 18.482], [3.502, 6.787, 22.715], [8.749, 0.423, 22.427], [3.767, 4.471, 17.315], [3.496, 5.35, 24.246], [8.67, 10.418, 18.647], [1.742, 2.946, 22.236], [0.002, 5.346, 24.251], [8.744, 8.2, 22.235], [5.251, 0.424, 22.424], [5.83, 4.154, 18.922], [3.181, 10.03, 16.323], [6.589, 4.513, 16.122], [1.876, 2.834, 20.132], [7.021, 7.094, 20.497], [8.907, 4.699, 19.273], [5.251, 9.452, 23.813], [5.245, 2.95, 22.233], [3.407, 5.662, 18.933], [6.997, 5.351, 24.25], [5.085, 2.881, 20.207], [7.405, 2.25, 17.976], [-0.008, 2.904, 24.191], [8.746, 4.201, 23.825], [5.259, 8.24, 20.052], [5.25, 5.671, 22.431], [3.47, 1.67, 20.655], [6.999, 6.79, 22.721], [3.484, 6.975, 20.634], [0.177, 10.713, 16.524], [1.753, 9.448, 23.814], [0.003, 6.784, 22.718], [8.737, 2.791, 19.482], [1.84, 6.993, 18.58], [1.758, 8.196, 22.229], [6.991, 2.908, 24.194], [3.506, 8.157, 24.186], [8.75, 5.674, 22.438], [1.758, 8.394, 20.134], [3.499, 1.538, 22.713], [-0.035, 5.906, 18.81], [0.065, 6.994, 20.587], [6.884, 9.591, 20.302], [-0.008, 1.93, 20.424], [0.007, 8.155, 24.185], [4.901, 6.957, 18.499], [1.75, 5.668, 22.428], [8.75, 9.453, 23.818], [2.058, 1.654, 18.426], [9.152, 7.518, 18.417], [0.0, 10.595, 24.244], [5.471, 3.204, 17.084], [3.476, 10.528, 18.226], [3.522, 4.18, 20.297], [1.747, 0.42, 22.425], [-0.002, 1.536, 22.718], [1.748, 4.2, 23.821], [0.02, 9.593, 20.259], [5.252, 8.199, 22.229], [5.421, 9.584, 18.12], [4.248, 1.518, 11.625], [8.752, 3.32, 14.012], [7.067, 6.039, 18.28], [1.167, 7.124, 12.838], [7.692, 2.015, 11.986], [0.641, 8.314, 16.599], [4.893, 1.642, 18.516], [0.656, 2.852, 14.282], [5.336, 9.192, 15.412], [1.384, 4.445, 19.044], [1.607, 3.539, 16.667], [3.943, 2.765, 15.186], [8.573, 1.356, 15.942], [10.07, 8.013, 14.525], [8.167, 9.137, 12.943], [-0.095, 5.118, 13.247], [6.302, 0.817, 10.195], [2.022, 0.808, 14.86], [0.187, 5.677, 16.82], [3.575, 9.45, 20.015], [8.849, 5.238, 15.479], [8.239, 6.416, 12.085], [5.629, 4.915, 13.947]]}, "run_times": ["melt and quench of 2 cells with the learned potential PET-MAD, 64 runs (168 atoms): 3,206 to 5,577 s each on 4 vCPUs (AMD EPYC, Intel Xeon).", "r²SCAN relaxation, 128 runs (168 atoms): 98 to 1,326 s each on 16 vCPUs (AMD EPYC, Intel Xeon).", "HSE06 single point, 4 runs (168 atoms): 426 to 1,154 s each on 16 vCPUs (AMD EPYC, Intel Xeon)."]}